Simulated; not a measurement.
{"formula": "Li2ZnSnSe4", "space_group": "Pc", "property": "relaxed structure and ground state", "method": {"name": "revPBE", "program": "dft", "in_general": "The crystal is relaxed with density functional theory in a plane-wave PAW code, using revPBE, a GGA functional, with spin. DFT starts from a learned potential's guess (PET-MAD or PET-OMat) where that lies near the starting structure, and from the starting structure too where the guess goes far. A few collinear magnetic orders are tried wherever a moment survives, and the relaxation keeps the starting symmetry unless such an order lowers it. All this is at 0 K, for perfectly ordered crystals, without zero-point energy, spin–orbit coupling, a Hubbard U or long-range dispersion forces."}, "values": {"volume_Å3_per_atom": 26.55, "density_g_per_cm3": 4.02, "formation_energy_eV_per_atom": -0.798, "band_gap_eV": 1.58, "least_direct_gap_eV": 1.58, "magnetic_order": "none"}, "structure": {"cell": {"a": 6.874, "b": 7.223, "c": 10.969, "beta": 128.74}, "sites": [["Li", "2a", 0, 0.1576, 0], ["Li", "2a", 0.2527, 0.3357, 0.7545], ["Zn", "2a", 0.7469, 0.3238, 0.25], ["Sn", "2a", 0.499, 0.1738, 0.5023], ["Se", "2a", 0.1172, 0.1836, 0.4974], ["Se", "2a", 0.3828, 0.3269, 0.2521], ["Se", "2a", 0.6256, 0.1651, 0.0081], ["Se", "2a", 0.8656, 0.3458, 0.7492]], "relaxed_in": "revPBE", "starting_structure": "a measured one from the Crystallography Open Database", "before_relaxation": {"space_group": "Pc", "cell": {"a": 6.685, "b": 7.03, "c": 10.671, "beta": 128.74}, "sites": [["Li", "2a", 0, 0.159, 0], ["Li", "2a", 0.262, 0.3307, 0.766], ["Zn", "2a", 0.7396, 0.3249, 0.248], ["Sn", "2a", 0.4905, 0.1733, 0.4991], ["Se", "2a", 0.1115, 0.1819, 0.4969], ["Se", "2a", 0.3713, 0.329, 0.2493], ["Se", "2a", 0.6181, 0.165, 0.0036], ["Se", "2a", 0.8616, 0.343, 0.7473]]}}, "measured": ["Measured at an unlisted temperature: a = 6.685 Å, b = 7.030 Å, c = 10.671 Å and β = 128.74° (Zhang et al., Dalton Transactions, 2015; COD 7035178). The relaxed volume is 8.6% larger. In the measured cell, the relaxed fractional coordinates put every atom within 0.11 Å of its measured place."], "notes_on_the_results": {"notes": ["Relaxed Li₂ZnSnSe₄: space group Pc, 16 atoms in the primitive cell, 26.55 Å³ per atom, 4.02 g/cm³", "Neighbours: Li1 and Li2 have 4 Se at 2.60 to 2.66 Å [LiSe₄ tetrahedron, angles 106 to 114°]. Zn has 4 Se (1 at 2.49, 1 at 2.51 and 2 at 2.52 Å) [ZnSe₄ tetrahedron, angles 106 to 114°]. Sn has 4 Se (1 at 2.58 and 3 at 2.59 Å) [SnSe₄ tetrahedron]. Se1, Se2, Se3 and Se4 have 1 Zn at 2.49 to 2.52 Å, 1 Sn at 2.58 to 2.59 Å and 2 Li at 2.60 to 2.66 Å.", "Formation energy: −0.798 eV per atom, from bcc Li (space group Im-3m), hcp Zn (space group P6_3/mmc), grey Sn (space group Fd-3m) and trigonal Se (space group P3_121).", "Magnetism: no moments survive from a start with parallel spins.", "Band gap (revPBE): 1.58 eV, direct, at Γ."]}, "run_times": {"this_calculation": ["revPBE single point, 2 runs (16 atoms): 31 s (36 k-points, spin-polarised) and 70 s (96 k-points) on 4 vCPUs.", "revPBE relaxation (16 atoms, 36 k-points, 6 steps): 8 s on 16 vCPUs (AMD EPYC).", "revPBE single point with band energies (16 atoms, 24 k-points, bands at 75 k-points): 46 s on 16 vCPUs (AMD EPYC).", "revPBE single point with band energies (16 atoms, 24 k-points, bands at 11 k-points): 15 s on 4 vCPUs (AMD EPYC).", "Together these used 22 vCPU-minutes."]}}